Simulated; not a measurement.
{"formula": "As2Se3", "space_group": "P2_1/c", "property": "Bader charges", "method": {"name": "r²SCAN+rVV10, with Bader's analysis of the density", "program": "our DFT code", "known_error": "In our tests on over 100 crystals, our DFT code's and VASP's mean charges of an element differed by 0.01 e in the median, and by about 0.3 e at most, in perchlorates, where our DFT code's match a calculation with all the electrons."}, "notes": ["Sites are numbered by element in the order of the structure's list, and are given only where an element's atoms differ by 0.05 e or more.", "A Bader charge is not an oxidation state: in a salt it's usually smaller, and in an alloy it also counts how the atoms share the space.", "Our own script averages the atoms' charges, and gives any maximum of the density on a bond between two like atoms of a non-metal or metalloid to those atoms.", "The remaining notes are on the crystal's structure and ground state.", "The gap in r²SCAN+rVV10 is typically 20 to 30% too narrow, by our tests."], "values": {"mean_charges_e": {"As": 0.54, "Se": -0.36}, "charges_of_unlike_sites_e": {"Se1": -0.33, "Se2": -0.39, "Se3": -0.36}, "mean_basin_volumes_Å3": {"As": 21.4, "Se": 29.4}}, "structure": {"cell": {"a": 4.327, "b": 10.003, "c": 12.799, "beta": 109.23}, "sites": [["As", "4e", 0.1073, 0.1756, 0.4892], ["As", "4e", 0.3739, 0.1972, 0.7646], ["Se", "4e", 0.1292, 0.6195, 0.5972], ["Se", "4e", 0.3163, 0.0914, 0.3468], ["Se", "4e", 0.441, 0.7022, 0.3782]], "relaxed_in": "r²SCAN+rVV10", "starting_structure": "a measured one from the Crystallography Open Database"}, "ground_state": {"method": "r²SCAN+rVV10", "program": "our DFT code", "energy_above_hull_meV_per_atom": 0, "magnetic_order": "none"}, "run_times": {"this_property": ["Our DFT code, r²SCAN+rVV10 single point with Bader charges (20 atoms, 84 k-points): 19 s on 16 vCPUs (AMD EPYC)."]}}